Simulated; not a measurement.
{"formula": "CoNiPdPt", "space_group": "I-4m2", "property": "magnetic ground state among collinear orders", "method": {"name": "r²SCAN", "program": "dft", "known_error": "On metals of V to Ni other than oxides and halides in our tests, it told rightly whether a magnet has a net moment or is an antiferromagnet in 82 of 96, made strong magnets' net moments 14% too large on average, and gave moments to 13 of 22 that have no magnetic order. Its competing phases and elements may have used any of our builds. Put on one zero, their energies agreed within 0.13 meV per atom in nine of ten, but about one magnetic run in fifty ended in another state."}, "notes": ["The moments are spins alone, and a site's is that within a sphere whose radius is about 0.4 of its atom's shortest bond.", "The values with spin–orbit coupling rest on a further run, with no atom moved and the spins started along c. All the others leave it out.", "Moments that are too large can reverse the polarisation's sign, as they do in iron.", "r²SCAN puts the magnetic metals Cr, Fe and Co too low in energy beside many of their compounds, so one that has been made can seem unstable, most of all where that element is among its competing phases.", "In our tests r²SCAN made most magnetic metals' net moments too large, a few by over half. A weak moment can be several times too large, and even a large one may not be real."], "caution": "Some of these results are doubtful; see the notes after them.", "values": {"magnetic_order": "ferromagnetic", "kind_of_order_is_decided_in_this_method": true, "net_moment_μB_per_formula_unit": 3.86, "magnetisation_T": 0.85, "site_moments_μB": {"Co": 2.25, "Ni": 0.96, "Pd": 0.36, "Pt": 0.46}, "spin_polarisation_at_fermi_level_percent": -69, "with_spin_orbit": {"sizes_of_spin_moments_μB": {"Co": 2.24, "Ni": 0.95, "Pd": 0.34, "Pt": 0.45}, "net_spin_moment_μB_per_formula_unit": 3.81}, "without_it_on_the_same_k_points": {"sizes_of_spin_moments_μB": {"Co": 2.25, "Ni": 0.96, "Pd": 0.35, "Pt": 0.46}, "net_spin_moment_μB_per_formula_unit": 3.85}, "list_of_orders": [{"order": "parallel spins", "energy_meV_per_magnetic_atom": 0}, {"order": "spins opposed in none of the Co–Ni pairs at 2.75 Å and half at 3.49 Å", "energy_meV_per_magnetic_atom": 60}, {"order": "spins opposed in half of the Co–Ni pairs at 2.75 Å and all at 3.49 Å", "energy_meV_per_magnetic_atom": 94}, {"order": "spins opposed in half of the Co–Ni pairs at 2.75 Å and half at 3.49 Å", "energy_meV_per_magnetic_atom": 104}, {"order": "spins opposed in all of the Co–Ni pairs at 2.75 Å and none at 3.49 Å (0.7 μB on Ni)", "energy_meV_per_magnetic_atom": 104}, {"order": "Co opposed to Ni (spins opposed in all of the Co–Ni pairs at 2.75 Å and all at 3.49 Å)", "energy_meV_per_magnetic_atom": 110}]}, "structure": {"cell": {"a": 3.893, "c": 6.981}, "sites": [["Co", "2a", 0, 0, 0], ["Ni", "2b", 0, 0, 0.5], ["Pd", "2c", 0, 0.5, 0.25], ["Pt", "2d", 0, 0.5, 0.75]], "relaxed_in": "r²SCAN", "starting_structure": "a calculated one from the Alexandria database"}, "ground_state": {"method": "r²SCAN", "program": "dft", "energy_above_hull_meV_per_atom": 25}, "notes_on_the_results": {"notes": ["By their coarse meshes of k-points, the list's energies can be several meV off.", "The polarisation is averaged over about 0.1 eV, and is negative since it favours the minority spin.", "This is the lowest state found from 12 collinear starts. The list's distances and energies, per Co or Ni atom, are from rougher runs with fewer k-points, on the structure relaxed from parallel spins. With the two compared states relaxed and with the full k-points, the best other state of short period (spins opposed in none of the pairs at 2.75 Å and all at 3.49 Å) lies 89 meV per Co or Ni atom higher. An order that turns over less often, as with two layers up and two down, or unevenly, as with one spin in four, lies closer to parallel spins, at +60 meV per Co or Ni atom in the rougher runs, but isn't counted as the best other state. The list leaves out further states, from +107 up."]}}